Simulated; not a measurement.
{"formula": "La2CuSn3", "space_group": "Cm", "property": "orbital make-up of the electronic states", "method": {"name": "r²SCAN, with Löwdin's projections of the states", "program": "our DFT code", "known_error": "In our tests on 61 crystals, our DFT code and VASP agreed within 0.05 eV on a centre and 1 point on a share nine times in ten, but another choice of orbitals often changes a share by 10 to 60% of itself, and typically moves a centre by 0.1 eV, or by 0.3 for an early metal's d and 0.7 for a metal's p."}, "notes": ["Our DFT code projects the states on free atoms' orbitals, made orthogonal by Löwdin's method, and our own script averages over energy, so counts and shares are approximate.", "A shell's centre is the mean energy of the middle 80% of its filled states, over all its element's atoms, and its marks are the means around their 10% and 90% points. Its count includes its share of the bonds, so a formally empty shell has one too.", "Energies are from the Fermi level, and states are counted down to −12 eV, or −17 for La 5d, Sn 5s and Sn 5p. A shell may have gaps between its marks, so its centre is a mean and needn't be a level. Weight in a distant band can pull a mark far out, and the centre too.", "Densities of states are of both spins, and are converged to about 5%, except beside narrow peaks and in dips. Those at the Fermi level are averaged over about 0.1 eV, so beside a steep edge they take in its tail.", "The rest of the states lies in shells that aren't named, such as most elements' outer s, or in no orbital, as between the atoms. Most metals' empty p shells aren't projected on, so their neighbours' counts and shares take in part of that weight.", "The d shell of La is wide enough to take in part of the neighbours' states, so its weight in the filled states and at the Fermi level can be too high.", "The f shell of La is empty in the free atom, so its count is mixed in from other states, and its weight in the filled states and at the Fermi level depends much on the projection.", "These states are calculated without spin–orbit coupling, which would split Sn 5p."], "caution": "The crystal's structure or ground state is in some doubt; see the notes after the results.", "values": {"filled_shells": {"La 5d": {"electrons_per_atom": 2.3, "centre_eV": -2.04, "lower_mark_eV": -6.7, "upper_mark_eV": -0.2}, "La 4f": {"electrons_per_atom": 0.1, "centre_eV": -1.53, "lower_mark_eV": -4.7, "upper_mark_eV": -0.2}, "Cu 3d": {"electrons_per_atom": 9.7, "centre_eV": -3.16, "lower_mark_eV": -3.6, "upper_mark_eV": -2.4}, "Sn 5s": {"electrons_per_atom": 1.4, "centre_eV": -7.45, "lower_mark_eV": -9.2, "upper_mark_eV": -3.6}, "Sn 5p": {"electrons_per_atom": 2.7, "centre_eV": -2.5, "lower_mark_eV": -5.5, "upper_mark_eV": -0.7}}, "states_at_the_fermi_level_per_eV_per_atom": 0.59, "mean_states_per_eV_per_atom_in_ranges_from_the_fermi_level": {"−1.5 to 0 eV": 0.61, "−0.3 to 0 eV": 0.58, "0 to 0.3 eV": 0.55, "0 to 1.5 eV": 0.67}, "shares_at_the_fermi_level_percent": {"La 5d": 53, "Sn 5p": 30, "La 4f": 5, "Sn 5s": 3, "Cu 3d": 3, "the rest": 6}, "states_at_the_fermi_level_per_eV_per_atom_of_its_element": {"La 5d": 0.94, "La 4f": 0.089, "Cu 3d": 0.09, "Sn 5s": 0.038, "Sn 5p": 0.36}}, "structure": {"cell": {"a": 11.695, "b": 4.638, "c": 7.703, "beta": 130.55}, "sites": [["La", "2a", 0, 0, 0], ["La", "2a", 0.1129, 0, 0.6335], ["Cu", "2a", 0.3828, 0, 0.2306], ["Sn", "2a", 0.3873, 0, 0.5949], ["Sn", "2a", 0.6721, 0, 0.4051], ["Sn", "2a", 0.7457, 0, 0.0626]], "relaxed_in": "r²SCAN", "starting_structure": "a calculated one from the Alexandria database"}, "ground_state": {"method": "r²SCAN", "program": "our DFT code", "energy_above_hull_meV_per_atom": 94, "magnetic_order": "ferromagnetic", "kind_of_order_is_decided_in_this_method": false}, "notes_on_the_results": {"notes": ["Within 1.5 eV of the Fermi level the density of states, per eV and atom and averaged over about 0.1 eV, is highest (1.04) at the upper end of that range. Within 1.5 eV of the Fermi level it is lowest (0.35) at +0.35 eV.", "The remaining notes are on the crystal's structure and ground state.", "The magnetic order is undecided, since the lowest states are too close to rank with confidence. DFT often gives a metal weak moments that the real one lacks, so this one's may not be real."]}, "run_times": {"this_property": ["Our DFT code, r²SCAN single point with density of states (6 atoms, 9×9×9 k-mesh, 16×16×16 k-mesh for the density of states, spin-polarised): 4.5 min on 16 vCPUs (Intel Xeon)."]}}